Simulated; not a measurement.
{"material": "amorphous SiO₂/largely crystalline HfO₂ with an oxide layer of Th, at 3.6×10¹⁴ cations/cm²", "family": "thinner and thicker dipole layers between amorphous silica and largely crystalline hafnia", "design": {"dopant": "Th", "codopant": null, "share": 50, "cations": 4}, "added_cations_1e14_per_cm2": {"Th": 3.63}, "method": "Learned potentials made this structure. NEP89 quenched the two films, and PET-MAD relaxed them, and then, with every mass set to 25 u, melted the middle of the stack at 5000 K, held it at 3200 K for 4.5 ps, cooled it to 1400 K in 9 ps and then to 100 K, and relaxed it. r²SCAN at 500 eV (PAW, Γ point, dipole correction) then relaxed it for up to 12 steps, towards 0.12 eV/Å. Atoms tagged 0 stayed where the potentials put them, and those tagged 2 moved as one body. The undoped stacks' and crystalline oxides' values were calculated beforehand in the DFT code, with the same PAW files. A threshold shift is the vacuum step of a blank, which is the same stack with a layer of HfO₂, less this stack's. The blank's layer has as many cations as this one. What HSE06 adds to the blank is taken from a blank with eight. No cell was tested for whether bonds still join the silica to the hafnia.", "check_against_measurements": "At this dose the method failed its check. With La, Al and Y, mean shifts from the blank were 0.165 V off, where predicting no shift gives 0.166, though the three came out in the measured order. From the stack with no layer, which wasn't the check's zero, they were 0.05 V off. The measured values were interpolated or scaled from other doses, and the other elements and quantities are unchecked at this one. No measured shift was compared for Th.", "limits": "There is no silicon channel, gate metal or fixed charge, and the layer was put at the interface by hand. The potentials have no explicit long-range electrostatics. PET-MAD's energies favour large dipoles more than r²SCAN's do, so it probably exaggerates differences between layers. The slab's free faces can set its gap. The melt's height is fixed by an assumed volume for each oxide, which the added thickness mostly repeats.", "note": "This is one small glass. Its step scatters from glass to glass by 0.6 to 1.2 V, depending on the layer, so only the mean of many is a prediction. A state's shares are as the DFT code divides it among the atoms, and another division would give other shares.", "zero_of_the_shifts": "The blank only adds HfO₂ to HfO₂, which should shift nothing, yet its vacuum step lies 0.21 ± 0.05 V from that of the stack with no layer, for an unknown cause. So the zero of these shifts is unsure by about that much, and those from the blank were mostly more negative than the measured ones.", "threshold_shift_of_all_cells_V": {"mean": -0.391, "standard_error": 0.071, "cells": 128, "mean_from_the_stack_with_no_layer": -0.178}, "r2SCAN": {"vacuum_step_hafnia_less_silica_eV": -0.803, "slab_gap_eV": 4.035, "highest_filled_state_shares": {"O": 0.95, "Si": 0.0, "Hf": 0.04, "Th": 0.0}, "lowest_empty_state_shares": {"O": 0.45, "Si": 0.0, "Hf": 0.46, "Th": 0.08}, "threshold_shift_V": -0.865, "largest_force_left_eV_per_angstrom": 0.117, "dopants": {"Th": {"effective_coordination_number": 5.45, "oxygen_bond_angstrom": 2.319, "share_of_its_oxygens_on_Si": 0.32, "share_of_its_oxygens_on_Hf": 0.74}}, "Si_O_Si_bridges": 44, "oxygens_on_one_Si": 8, "O_O_bonds": 0}, "structure_from_the_learned_potentials": {"cell_angstrom": [10.5, 10.5, 28.0], "elements": "O O O Si O O Si O O Si Si Si O O Si Si O Si O Si O Si Si Si O O Si O Si O O O Si Si O O Si O O Si O O Si O O O O O O O O O O Si O Si Si O O Si O O O O O O O O Si O O O O O O O Hf Hf Hf Hf Hf Hf O Hf O Hf O O O O Hf O Hf O O O Hf O O Hf O O O O O O Hf Hf O O O O Hf Hf O O O O O O O O O O Hf O O O O O Hf Hf Hf Hf O Hf O Hf O O O O O Hf O Th Th O O O O O Th O O Th", "tags": "100100001000001110111101111100100010100001000010111100110001100001110101211222212111111212221122221122111111212121212111212221212211222212121221111111111111", "positions_angstrom": [[9.875, 9.733, 19.057], [1.394, 6.51, 7.429], [8.62, 4.161, 5.171], [0.511, 6.098, 10.794], [8.257, 10.079, 8.711], [5.277, 7.773, 5.643], [3.845, 8.242, 6.211], [9.301, 0.424, 6.61], [5.212, 8.283, 10.186], [4.896, 7.31, 8.922], [1.675, 0.043, 8.797], [8.517, 4.153, 8.299], [9.757, 8.275, 7.343], [2.667, 0.768, 7.76], [8.192, 9.984, 10.339], [6.926, 2.033, 10.936], [5.715, 2.382, 11.984], [6.628, 7.547, 6.497], [4.394, 5.893, 9.517], [2.362, 0.214, 11.984], [4.061, 2.105, 9.911], [7.212, 6.039, 13.167], [4.367, 3.67, 6.214], [6.318, 8.068, 11.369], [9.431, 10.434, 11.283], [10.248, 4.692, 11.133], [8.702, 4.273, 11.212], [0.953, 0.412, 12.734], [2.022, 5.938, 6.046], [6.277, 7.185, 8.064], [7.769, 8.499, 10.784], [3.202, 4.806, 6.08], [3.911, 0.792, 6.749], [8.727, 9.536, 7.261], [6.518, 2.635, 9.492], [3.847, 7.892, 7.815], [9.853, 0.242, 12.861], [3.892, 2.138, 5.791], [4.679, 3.568, 7.803], [0.535, 7.675, 8.149], [0.061, 2.708, 6.34], [8.342, 2.692, 11.309], [7.195, 4.681, 5.842], [7.486, 8.92, 6.429], [1.434, 8.998, 8.393], [0.747, 5.16, 5.329], [8.256, 7.15, 13.807], [3.81, 9.864, 5.968], [10.499, 7.048, 9.57], [6.97, 0.441, 10.818], [6.507, 6.494, 11.751], [3.219, 1.631, 12.312], [7.202, 4.192, 7.38], [10.064, 4.243, 5.991], [8.1, 4.773, 12.65], [3.469, 5.572, 10.81], [5.148, 2.332, 8.732], [7.341, 6.294, 5.78], [0.371, 0.977, 8.596], [4.174, 2.603, 11.44], [2.157, 0.041, 10.372], [2.702, 7.331, 5.457], [9.688, 4.899, 7.442], [8.979, 2.593, 8.416], [5.714, 4.137, 5.364], [1.946, 5.555, 10.318], [3.826, 4.16, 11.532], [8.175, 4.792, 9.754], [9.943, 1.676, 7.464], [3.602, 6.718, 11.905], [5.21, 1.019, 7.745], [3.243, 9.666, 12.85], [9.907, 0.928, 22.829], [7.563, 6.427, 17.144], [5.426, 8.552, 15.294], [1.158, 3.321, 20.813], [2.91, 4.738, 21.294], [1.158, 2.076, 22.4], [8.163, 7.32, 22.404], [0.649, 8.084, 18.867], [6.41, 4.74, 21.293], [9.362, 5.544, 17.302], [0.515, 1.982, 18.285], [7.858, 8.502, 18.35], [9.164, 1.452, 13.658], [4.721, 3.291, 18.746], [6.968, 10.203, 19.07], [8.169, 8.57, 20.821], [9.378, 7.212, 18.66], [1.159, 5.849, 21.013], [9.91, 9.985, 21.306], [1.161, 8.57, 20.82], [1.928, 6.313, 16.284], [3.027, 4.505, 19.253], [9.914, 8.617, 22.783], [2.909, 8.619, 22.776], [8.159, 2.074, 22.398], [2.907, 3.371, 22.769], [4.842, 4.294, 16.954], [7.289, 8.904, 14.703], [9.908, 3.37, 22.774], [4.658, 0.6, 21.01], [9.861, 4.466, 19.002], [6.035, 5.798, 14.226], [6.056, 4.914, 19.142], [1.869, 7.625, 14.617], [4.015, 8.762, 17.962], [5.714, 6.028, 17.58], [4.661, 5.853, 21.005], [5.114, 2.433, 15.017], [6.407, 3.37, 22.764], [3.799, 6.925, 17.089], [2.907, 9.987, 21.303], [8.046, 1.369, 18.824], [2.914, 6.176, 22.822], [8.636, 4.05, 16.19], [8.161, 0.597, 21.014], [6.377, 2.24, 18.611], [1.074, 6.161, 18.132], [5.837, 7.937, 18.386], [2.909, 0.93, 22.825], [2.548, 1.571, 15.292], [1.157, 0.598, 21.016], [4.656, 3.327, 20.81], [6.408, 9.988, 21.302], [3.934, 10.214, 16.685], [6.411, 6.177, 22.821], [3.229, 2.342, 17.73], [8.165, 3.321, 20.812], [8.162, 5.85, 21.01], [10.439, 7.544, 13.969], [3.426, 3.394, 15.769], [4.657, 2.076, 22.394], [4.662, 7.323, 22.4], [9.91, 6.175, 22.826], [9.91, 4.736, 21.298], [6.779, 0.308, 14.526], [1.161, 7.322, 22.405], [1.7, 8.569, 17.247], [6.412, 8.619, 22.774], [2.802, 9.827, 19.156], [4.66, 8.575, 20.818], [6.406, 0.93, 22.823], [1.237, 3.824, 18.599], [8.119, 8.97, 16.474], [7.746, 2.367, 15.174], [4.466, 0.361, 14.509], [10.366, 6.415, 15.697], [3.186, 5.255, 14.918], [5.961, 8.728, 12.802], [8.433, 1.297, 16.938], [9.571, 9.373, 13.777], [4.142, 7.191, 13.9], [0.401, 6.929, 12.182], [1.627, 4.224, 16.623], [1.761, 0.609, 17.245]]}, "structure_after_r2SCAN": {"cell_angstrom": [10.5, 10.5, 28.0], "elements": "O O O Si O O Si O O Si Si Si O O Si Si O Si O Si O Si Si Si O O Si O Si O O O Si Si O O Si O O Si O O Si O O O O O O O O O O Si O Si Si O O Si O O O O O O O O Si O O O O O O O Hf Hf Hf Hf Hf Hf O Hf O Hf O O O O Hf O Hf O O O Hf O O Hf O O O O O O Hf Hf O O O O Hf Hf O O O O O O O O O O Hf O O O O O Hf Hf Hf Hf O Hf O Hf O O O O O Hf O Th Th O O O O O Th O O Th", "tags": "100100001000001110111101111100100010100001000010111100110001100001110101211222212111111212221122221122111111212121212111212221212211222212121221111111111111", "positions_angstrom": [[9.637, 10.01, 18.797], [1.394, 6.51, 7.429], [8.62, 4.161, 5.171], [0.485, 6.106, 10.776], [8.257, 10.079, 8.711], [5.277, 7.773, 5.643], [3.845, 8.242, 6.211], [9.301, 0.424, 6.61], [5.256, 8.323, 10.132], [4.896, 7.31, 8.922], [1.675, 0.043, 8.797], [8.517, 4.153, 8.299], [9.757, 8.275, 7.343], [2.667, 0.768, 7.76], [8.218, 10.034, 10.326], [6.902, 2.046, 10.932], [5.678, 2.396, 11.962], [6.628, 7.547, 6.497], [4.372, 5.899, 9.495], [2.386, 0.253, 11.945], [4.04, 2.148, 9.89], [7.156, 6.16, 13.148], [4.367, 3.67, 6.214], [6.374, 8.104, 11.294], [9.465, 10.592, 11.195], [10.182, 4.747, 11.206], [8.638, 4.328, 11.245], [0.982, 0.37, 12.712], [2.022, 5.938, 6.046], [6.277, 7.185, 8.064], [7.85, 8.536, 10.769], [3.202, 4.806, 6.08], [3.911, 0.792, 6.749], [8.727, 9.536, 7.261], [6.52, 2.632, 9.48], [3.847, 7.892, 7.815], [9.867, 0.404, 12.774], [3.892, 2.138, 5.791], [4.679, 3.568, 7.803], [0.535, 7.675, 8.149], [0.061, 2.708, 6.34], [8.283, 2.746, 11.339], [7.195, 4.681, 5.842], [7.486, 8.92, 6.429], [1.434, 8.998, 8.393], [0.747, 5.16, 5.329], [8.211, 7.292, 13.694], [3.81, 9.864, 5.968], [10.473, 7.016, 9.529], [6.973, 0.458, 10.82], [6.533, 6.529, 11.668], [3.151, 1.718, 12.243], [7.202, 4.192, 7.38], [10.064, 4.243, 5.991], [7.99, 4.803, 12.695], [3.44, 5.615, 10.794], [5.148, 2.332, 8.732], [7.341, 6.294, 5.78], [0.371, 0.977, 8.596], [4.151, 2.667, 11.407], [2.177, 0.046, 10.35], [2.702, 7.331, 5.457], [9.688, 4.899, 7.442], [8.979, 2.593, 8.416], [5.714, 4.137, 5.364], [1.909, 5.514, 10.325], [3.837, 4.221, 11.534], [8.163, 4.8, 9.75], [9.943, 1.676, 7.464], [3.582, 6.817, 11.812], [5.21, 1.019, 7.745], [3.334, 9.759, 12.789], [9.68, 1.24, 22.537], [7.435, 6.761, 16.861], [5.388, 8.857, 15.144], [0.931, 3.633, 20.521], [2.684, 5.05, 21.002], [0.931, 2.388, 22.109], [7.937, 7.632, 22.112], [0.461, 8.384, 18.591], [6.183, 5.051, 21.002], [9.2, 5.84, 17.058], [0.354, 2.231, 18.005], [7.716, 8.785, 18.142], [9.302, 1.673, 13.555], [4.513, 3.629, 18.464], [6.726, 10.493, 18.785], [7.942, 8.882, 20.53], [9.21, 7.475, 18.453], [0.933, 6.161, 20.722], [9.684, 10.296, 21.015], [0.934, 8.882, 20.529], [1.794, 6.579, 16.073], [2.814, 4.815, 18.971], [9.687, 8.928, 22.491], [2.682, 8.93, 22.485], [7.932, 2.385, 22.107], [2.68, 3.683, 22.477], [4.631, 4.629, 16.688], [7.267, 9.147, 14.526], [9.681, 3.681, 22.482], [4.432, 0.912, 20.718], [9.673, 4.736, 18.728], [5.955, 6.024, 14.197], [5.87, 5.241, 18.843], [1.768, 7.888, 14.419], [3.918, 9.035, 17.852], [5.586, 6.331, 17.252], [4.434, 6.165, 20.714], [5.053, 2.73, 14.838], [6.18, 3.682, 22.473], [3.663, 7.286, 16.831], [2.68, 10.298, 21.011], [7.8, 1.669, 18.555], [2.687, 6.488, 22.53], [8.472, 4.369, 15.943], [7.934, 0.908, 20.723], [6.137, 2.539, 18.381], [0.915, 6.457, 17.895], [5.714, 8.168, 18.19], [2.682, 1.242, 22.533], [2.493, 1.805, 15.049], [0.93, 0.91, 20.724], [4.43, 3.638, 20.518], [6.182, 10.299, 21.01], [3.836, 10.475, 16.567], [6.184, 6.488, 22.529], [3.05, 2.634, 17.47], [7.938, 3.633, 20.521], [7.935, 6.161, 20.718], [10.359, 7.749, 13.803], [3.277, 3.678, 15.514], [4.431, 2.388, 22.103], [4.435, 7.634, 22.108], [9.683, 6.486, 22.534], [9.684, 5.048, 21.006], [6.764, 0.562, 14.285], [0.934, 7.633, 22.113], [1.441, 8.89, 16.948], [6.185, 8.93, 22.482], [2.549, 10.087, 18.9], [4.433, 8.887, 20.526], [6.18, 1.242, 22.531], [1.043, 4.071, 18.327], [8.087, 9.28, 16.288], [7.678, 2.68, 14.85], [4.474, 0.635, 14.443], [10.263, 6.647, 15.476], [3.038, 5.537, 14.681], [6.004, 8.804, 12.689], [8.201, 1.65, 16.682], [9.434, 9.562, 13.648], [4.061, 7.466, 13.793], [0.39, 7.04, 12.083], [1.473, 4.493, 16.363], [1.619, 0.854, 16.973]]}, "run_times": ["melt and quench of 2 cells with the learned potential PET-MAD, 64 runs (156 atoms): 2,173 to 4,870 s each on 4 vCPUs (AMD EPYC, Intel Xeon).", "r²SCAN relaxation, 128 runs (156 atoms): 116 to 802 s each on 16 vCPUs (AMD EPYC, Intel Xeon).", "HSE06 single point, 4 runs (156 atoms): 356 to 681 s each on 16 vCPUs (AMD EPYC, Intel Xeon)."]}